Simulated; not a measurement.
{"formula": "BaGeN", "space_group": "C2/m", "property": "electric field gradients and quadrupole couplings", "method": {"name": "r²SCAN", "program": "dft", "known_error": "In our tests on 74 crystals, none a known magnet or with a U, 83 quadrupole couplings lay typically 10% from the measured ones, but small ones can be far off, and in four salts with nearly degenerate d orbitals Fe's Mössbauer splittings were mostly 1.6 to 3 times too large."}, "notes": ["The gradients are for atoms at rest. Vzz is the tensor's principal value of largest size. A coupling is the size of eQVzz/h, for the isotope's tabulated quadrupole moment Q (Stone, IAEA, INDC(NDS)-0833, 2021).", "The gradients are those of the magnetic state, whose order, uneven filling of the orbitals or slight distortion can give a site a gradient or an asymmetry that the structure's symmetry forbids. Where it makes a site's atoms differ, the largest is given. An NQR line leaves out the hyperfine field of that order, which would split it."], "caution": "Some of these results are doubtful; see the notes after them.", "structure": {"cell": {"a": 7.392, "b": 4.207, "c": 9.162, "beta": 101.19}, "sites": [["Ba", "4i", 0.0781, 0, 0.3016], ["Ge", "4i", 0.32, 0, 0.9478], ["N", "4i", 0.4205, 0, 0.4632]], "relaxed_in": "r²SCAN", "starting_structure": "a calculated one from the Alexandria database"}, "values": {"sites": {"Ba": {"Vzz_1e21_V_per_m2": -7.82, "asymmetry": 0.35, "isotope": "137Ba", "quadrupole_coupling_size_MHz": 44.6, "highest_NQR_line_MHz": 22.7}, "Ge": {"Vzz_1e21_V_per_m2": -8.09, "asymmetry": 0.16, "isotope": "73Ge", "quadrupole_coupling_size_MHz": 38.3, "highest_NQR_line_MHz": 6.38}, "N": {"Vzz_1e21_V_per_m2": -1.26, "asymmetry": 0.34, "Vzz_axis": "towards a neighbouring N", "isotope": "14N", "quadrupole_coupling_size_MHz": 0.622, "highest_NQR_line_MHz": 0.52}}}, "ground_state": {"method": "r²SCAN", "program": "dft", "energy_above_hull_meV_per_atom": 77, "magnetic_order": "antiferromagnetic"}, "notes_on_the_results": {"notes": ["By Löwdin's projections, N's p orbital along the axis of Vzz holds 1.22 electrons, and the two across it 1.27 each on average. These counts move charge from anions to cations, so they compare only between sites with like neighbours, and to about 0.03 electron. In our tests an imbalance of under 0.2 electron followed the gradient poorly.", "At Ba and Ge, a coarser mesh of k-points may change the gradient by up to a quarter, or by 0.04 × 10²¹ V/m² where it is small.", "The remaining notes are on the crystal's structure and ground state.", "Only some starts reach its moments, and DFT often gives such a metal moments that the real one lacks, so this one's may not be real.", "The ground state's bands, in r²SCAN, touch or overlap only slightly, and that functional can close a real gap."]}, "run_times": {"this_property": ["r²SCAN single point with electric field gradients, 2 runs (12 atoms, spin-polarised): 28 s (320 k-points) and 44 s (660 k-points) on 16 vCPUs (AMD EPYC).", "r²SCAN single point (12 atoms, 384 k-points, spin-polarised): 38 s on 16 vCPUs (AMD EPYC).", "Together these used 29 vCPU-minutes."]}}